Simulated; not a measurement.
{"formula": "La2NiAu", "space_group": "Pmc2_1", "property": "Bader charges", "method": {"name": "r²SCAN, with Bader's analysis of the density", "program": "our DFT code", "known_error": "In our tests on over 100 crystals, our DFT code's and VASP's mean charges of an element differed by 0.01 e in the median, and by about 0.3 e at most, in perchlorates, where our DFT code's match a calculation with all the electrons."}, "notes": ["A Bader charge is not an oxidation state: in a salt it's usually smaller, and in an alloy it also counts how the atoms share the space.", "Our own script averages the atoms' charges, and gives any maximum of the density on a bond between two like atoms of a non-metal or metalloid to those atoms.", "Electrons between the atoms, as in an electride, count as an atom's unless the density has a maximum there.", "The values leave out spin–orbit coupling."], "caution": "The crystal's structure or ground state is in some doubt; see the notes after the results.", "values": {"mean_charges_e": {"La": 1.3, "Ni": -1.09, "Au": -1.5}, "mean_basin_volumes_Å3": {"La": 24.2, "Ni": 23.3, "Au": 29.6}}, "structure": {"cell": {"a": 4.661, "b": 5.759, "c": 7.552}, "sites": [["La", "2a", 0, 0.1337, 0], ["La", "2b", 0.5, 0.3898, 0.3678], ["Ni", "2a", 0, 0.3865, 0.6388], ["Au", "2b", 0.5, 0.1131, 0.7172]], "relaxed_in": "r²SCAN", "starting_structure": "a calculated one from the Open Quantum Materials Database"}, "ground_state": {"method": "r²SCAN", "program": "our DFT code", "energy_above_hull_meV_per_atom": 33, "magnetic_order": "none"}, "notes_on_the_results": {"notes": ["The remaining notes are on the crystal's structure and ground state.", "The crystal lies 33 meV per atom above another structure of this formula, one built by analogy with a form of La₂NiSb, in space group Pnma."]}, "run_times": {"this_property": ["Our DFT code, r²SCAN single point with Bader charges (8 atoms, 480 k-points): 75 s on 4 vCPUs (AMD EPYC)."]}}